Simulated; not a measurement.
{"formula": "BaCu4O4", "space_group": "P4/nbm", "property": "magnetocrystalline anisotropy and orbital moments", "method": {"name": "r²SCAN with spin–orbit coupling, by second variation with a local stand-in for r²SCAN's exchange–correlation kernel in the spins' response", "program": "dft", "known_error": "On 20 ferromagnetic metals in our tests, given their measured structures and orders, it had the measured easy direction for 15 and the anisotropy constant within a factor of two for 10, but another order can reverse its sign."}, "notes": ["These values belong to the calculated collinear order, which may well not be the real one, and another order would have others.", "The finest k-mesh has 1,728 points, with 148 empty bands and a smearing of 0.1 eV.", "An element's sites are numbered as they come in the structure.", "The remaining notes are on the crystal's structure and ground state.", "r²SCAN+U can choose the wrong magnetic order, or give one to a crystal that really has none."], "caution": "The crystal's structure or ground state is in some doubt; see the notes after the results.", "structure": {"origin_choice": 2, "cell": {"a": 6.321, "c": 6.61}, "sites": [["Ba", "2a", 0.25, 0.25, 0], ["Cu", "4f", 0, 0, 0.5], ["Cu", "4h", 0.75, 0.25, 0.2833], ["O", "8m", 0.0486, 0.9514, 0.2355]], "relaxed_in": "r²SCAN+U (U = 3 eV on Cu)", "starting_structure": "a calculated one from the Materials Project"}, "values": {"anisotropy_constant_MJ_per_m3": null}, "ground_state": {"method": "r²SCAN+U", "program": "dft", "energy_above_hull_meV_per_atom": 107, "magnetic_order": "ferromagnetic", "kind_of_order_is_decided_in_this_method": false}, "notes_on_the_results": {"notes": ["None of the figures below is given as a value, since it is an oxide or a halide that comes out as a metal, which is often false and then spoils the anisotropy.", "Spin–orbit coupling is added to the collinear state by second variation. In r²SCAN the spin moments within atomic spheres are Cu1 0.27, Cu2 0.37, O 0.14 μB. This calculation leaves out the U, so its moments and gap differ from the ground state's. The net spin moment gives μ₀M = 0.18 T.", "The easy axis comes out as c. Spins at right angles to it, along a, cost 0.095 meV per magnetic atom more, so K = 0.46 MJ/m³, to within about 0.02 from the k-points and their smearing.", "Orbital moments within atomic spheres, in second variation, with the spins along c and then along a, and positive where parallel to the atom's spin: Cu1 0.007 and 0.042; Cu2 0.064 and 0.029; O −0.004 and −0.003 μB.", "The remaining notes are on the crystal's structure and ground state.", "The magnetic order is undecided, since the lowest states are too close to rank with confidence.", "The crystal comes out as a metal with its U, which suits insulators: a U favours moments, and an order of charges or orbitals that would open a gap can be missed."]}, "run_times": {"this_property": ["r²SCAN single point with force-theorem magnetic anisotropy, 2 runs (18 atoms, 216 k-points, spin-polarised): 71 s and 3.2 min (1,728-point k-mesh for the non-self-consistent bands) on 16 vCPUs (AMD EPYC).", "pymatgen, Ewald sums of magnetic dipoles: 1 s on 4 vCPUs (AMD EPYC).", "Together these used 70 vCPU-minutes."]}}